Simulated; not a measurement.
{"series": "XPS shifts: single H atoms in oxygen vacancies in amorphous In–Ga–Zn oxides with In:Ga = 1:2", "what_changes": "Zn's share of the cations, and the rate of cooling where the members' names differ in it", "about": "These values are gathered from the members' own records, and the series may have further members that aren't given here. A pair of members is compared in the methods that have both. The methods disagree on it if two put it in opposite orders, each by more than any stated margin, and it's otherwise too close to tell if one is within that margin. Signs are counted likewise. A percentage is null where the mean size is within the margin. Agreement between methods doesn't show that they're right.", "quantities": [{"quantity": "the mean over a film of the Ga 2p shift of a metal with a share of the trapped electrons at charge −1 (with two electrons trapped on metals), with the hole, in eV", "methods_and_checks": ["Plane-wave PAW DFT in VASP 6.6.1, with the potentials In_d, Ga_d_GW, Zn, O and H, at 450 eV, in a periodic amorphous cell of about 72 metal atoms, made self-consistent at the one k-point (¼, ¼, ¼). Each run begins with a rough one in PBEsol, which in a charged cell gives a BRMIX warning, as it starts from neutral atoms. Every run is a single point at a structure that r²SCAN relaxed in our DFT code, in a cell that a learned potential had quenched. A defect's structure is a minimum from a search about one site. It needn't be the lowest there, nor its charge the stable one. The cell has one defect for about 100 O, and a uniform background cancels any charge. Its O are matched to the perfect film's by the least movement, which also names any vacant site, and a distance from the defect is from the nearest of that site and its H. r²SCAN and LAK are meta-GGAs, and HSE06 is a screened hybrid. A shift is a core electron's binding energy, as XPS sees it, less its element's mean in the perfect cell. An initial-state shift has no hole, and is that of the depth of r²SCAN's 1s level, for the metals too. A shift with the hole comes from the cost in total energy of taking an electron from one atom's O 1s, In 3d, Ga 2p or Zn 2p shell and out of the cell, while the valence electrons relax, without spin, and the atoms and the other core electrons are held. That cost less the 1s level's depth is set against its mean over eight O, or two atoms of that metal, drawn at random from the perfect cell, and the difference is added to the initial-state shift. A defect's cell is aligned with the perfect one on the levels of the half of the atoms that lie furthest from the defect. The atoms described are any hydroxyl's O, the nearest metal to any H on metal and, where electrons are trapped, the nearby metal or pair of metals whose spheres gain most s electrons in r²SCAN. Beside an H, those must also match the metals that hold the electrons in our DFT code. If that leaves no O or no metal, the most changed one is added, which is that within 4 Å whose 1s level the defect moves most, up or down. In, Ga and Zn count as bonded to O within 2.65, 2.35 and 2.5 Å, and to H within 2.45, 2.2 and 2.25, and H to O within 1.3. An initial-state shift can have the wrong sign beside a defect: in our first 450 or so defects, r²SCAN's hole added 0.4 to 1.0 eV at a hydroxyl, and took 0.3 to 1.0 eV from a metal with trapped electrons, 0.2 ± 0.1 from a hydride's metal and 0.1 ± 0.2 from an O beside a vacancy. Beside a charged defect that was alone, with no free carriers, the shifts would be roughly 0.2 eV higher for each positive charge and lower for each negative one, which can be 100% of them, and that isn't added. The few drawn atoms leave the zero of the shifts with a hole unsure by about 0.04 eV, or 8% of a shift of 0.5 eV. In five defects' cells, a cutoff of 600 eV or four k-points moved r²SCAN's shifts by at most 0.01 eV, or 2% of their mean size. Between gases, such shifts were within about 5% of those of PySCF with all electrons, though each metal had only two or three gases. No larger cell was tried, and no second code has repeated a film. Against hydroxyls' measured O 1s shifts in eight crystalline hydroxides and oxyhydroxides, r²SCAN's were 14% (0.16 eV) off on average, mostly too small, which passes our bar of 25%. LAK's and HSE06's were 12% off. In amorphous InGaZnO₄, ZnGa₂O₄ and ZnAl₂O₄, seven separations of O 1s from a metal's line, less the same in that metal's own oxide, were 92% (0.23 eV) off in r²SCAN, which misses that bar, though the sources themselves scatter by 0.1 to 0.3 eV. The shifts of metal–metal bonds in GaSe and InSe had the right sign and were 33% too small, but are too few for a test. No shift at a vacancy or a hydride was checked. Sites with no such form, which can be most of them, give no value. Two sites that lead to one form count once, and a quantity is over those that have it in all its methods. The methods share their atoms, so they can agree on a difference that is only the sample's scatter."], "members": [{"member": "In:Ga:Zn = 1:2:0, cooled at 10 K/ps", "note": "Over 17 values, with a standard error of about 0.06. In 17, the form is of a sort that in HSE06 is almost never as stable as charge +1, except in Ga-rich films with no In. In 1, the form relaxes to another structure in HSE06. In 9, the form lies over another that a wider search found at its site. In 4, the form leaves a lasting rearrangement of the film.", "r²SCAN": -0.52, "LAK": -0.55, "HSE06": -0.54}, {"member": "In:Ga:Zn = 1:2:1, cooled at 10 K/ps", "note": "Over 21 values, with a standard error of about 0.04. In 21, the form is of a sort that in HSE06 is almost never as stable as charge +1, except in Ga-rich films with no In. In 9, the form lies over another that a wider search found at its site. In 5, the form is shallow in r²SCAN, and may ionise in a larger cell. In 1, the form relaxes to another structure in HSE06. In 4, the form leaves a lasting rearrangement of the film.", "r²SCAN": -0.65, "LAK": -0.69, "HSE06": -0.69}], "agreement": {"margin": 0.08, "all methods": {"on_each_member's_sign": {"agree": 2, "disagree": 0}, "on_each_pair's_order": {"agree": 1, "disagree": 0}}, "LAK against r²SCAN": {"on_each_member's_sign": {"agree": 2, "disagree": 0}, "on_each_pair's_order": {"agree": 1, "disagree": 0}, "mean_difference": -0.035, "mean_absolute_difference_as_percent_of_the_mean_size": 6.0, "mean_absolute_difference_in_changes_between_members_as_percent_of_their_mean_size": 7.7}, "HSE06 against r²SCAN": {"on_each_member's_sign": {"agree": 2, "disagree": 0}, "on_each_pair's_order": {"agree": 1, "disagree": 0}, "mean_difference": -0.03, "mean_absolute_difference_as_percent_of_the_mean_size": 5.1, "mean_absolute_difference_in_changes_between_members_as_percent_of_their_mean_size": 15.4}}}, {"quantity": "the mean over a film of the Ga 2p shift of the nearest metal to an H on metal at charge +1, with the hole, in eV", "methods_and_checks": ["Plane-wave PAW DFT in VASP 6.6.1, with the potentials In_d, Ga_d_GW, Zn, O and H, at 450 eV, in a periodic amorphous cell of about 72 metal atoms, made self-consistent at the one k-point (¼, ¼, ¼). Each run begins with a rough one in PBEsol, which in a charged cell gives a BRMIX warning, as it starts from neutral atoms. Every run is a single point at a structure that r²SCAN relaxed in our DFT code, in a cell that a learned potential had quenched. A defect's structure is a minimum from a search about one site. It needn't be the lowest there, nor its charge the stable one. The cell has one defect for about 100 O, and a uniform background cancels any charge. Its O are matched to the perfect film's by the least movement, which also names any vacant site, and a distance from the defect is from the nearest of that site and its H. r²SCAN and LAK are meta-GGAs, and HSE06 is a screened hybrid. A shift is a core electron's binding energy, as XPS sees it, less its element's mean in the perfect cell. An initial-state shift has no hole, and is that of the depth of r²SCAN's 1s level, for the metals too. A shift with the hole comes from the cost in total energy of taking an electron from one atom's O 1s, In 3d, Ga 2p or Zn 2p shell and out of the cell, while the valence electrons relax, without spin, and the atoms and the other core electrons are held. That cost less the 1s level's depth is set against its mean over eight O, or two atoms of that metal, drawn at random from the perfect cell, and the difference is added to the initial-state shift. A defect's cell is aligned with the perfect one on the levels of the half of the atoms that lie furthest from the defect. The atoms described are any hydroxyl's O, the nearest metal to any H on metal and, where electrons are trapped, the nearby metal or pair of metals whose spheres gain most s electrons in r²SCAN. Beside an H, those must also match the metals that hold the electrons in our DFT code. If that leaves no O or no metal, the most changed one is added, which is that within 4 Å whose 1s level the defect moves most, up or down. In, Ga and Zn count as bonded to O within 2.65, 2.35 and 2.5 Å, and to H within 2.45, 2.2 and 2.25, and H to O within 1.3. An initial-state shift can have the wrong sign beside a defect: in our first 450 or so defects, r²SCAN's hole added 0.4 to 1.0 eV at a hydroxyl, and took 0.3 to 1.0 eV from a metal with trapped electrons, 0.2 ± 0.1 from a hydride's metal and 0.1 ± 0.2 from an O beside a vacancy. Beside a charged defect that was alone, with no free carriers, the shifts would be roughly 0.2 eV higher for each positive charge and lower for each negative one, which can be 100% of them, and that isn't added. The few drawn atoms leave the zero of the shifts with a hole unsure by about 0.04 eV, or 8% of a shift of 0.5 eV. In five defects' cells, a cutoff of 600 eV or four k-points moved r²SCAN's shifts by at most 0.01 eV, or 2% of their mean size. Between gases, such shifts were within about 5% of those of PySCF with all electrons, though each metal had only two or three gases. No larger cell was tried, and no second code has repeated a film. Against hydroxyls' measured O 1s shifts in eight crystalline hydroxides and oxyhydroxides, r²SCAN's were 14% (0.16 eV) off on average, mostly too small, which passes our bar of 25%. LAK's and HSE06's were 12% off. In amorphous InGaZnO₄, ZnGa₂O₄ and ZnAl₂O₄, seven separations of O 1s from a metal's line, less the same in that metal's own oxide, were 92% (0.23 eV) off in r²SCAN, which misses that bar, though the sources themselves scatter by 0.1 to 0.3 eV. The shifts of metal–metal bonds in GaSe and InSe had the right sign and were 33% too small, but are too few for a test. No shift at a vacancy or a hydride was checked. Sites with no such form, which can be most of them, give no value. Two sites that lead to one form count once, and a quantity is over those that have it in all its methods. The methods share their atoms, so they can agree on a difference that is only the sample's scatter."], "members": [{"member": "In:Ga:Zn = 1:2:0, cooled at 10 K/ps", "note": "Over 21 values, with a standard error of about 0.05. In 2, the form lies over another that a wider search found at its site. In 1, the form relaxes to another structure in HSE06. In 1, the form leaves a lasting rearrangement of the film.", "r²SCAN": 0.12, "LAK": 0.13, "HSE06": 0.13}, {"member": "In:Ga:Zn = 1:2:1, cooled at 10 K/ps", "note": "Over 18 values, with a standard error of about 0.05. In 4, the form leaves a lasting rearrangement of the film.", "r²SCAN": 0.07, "LAK": 0.07, "HSE06": 0.06}], "agreement": {"margin": 0.08, "all methods": {"on_each_member's_sign": {"agree": 1, "disagree": 0, "too_close_to_tell": 1}, "on_each_pair's_order": {"agree": 0, "disagree": 0, "too_close_to_tell": 1}}, "LAK against r²SCAN": {"on_each_member's_sign": {"agree": 1, "disagree": 0, "too_close_to_tell": 1}, "on_each_pair's_order": {"agree": 0, "disagree": 0, "too_close_to_tell": 1}, "mean_difference": 0.005, "mean_absolute_difference_as_percent_of_the_mean_size": 5.3, "mean_absolute_difference_in_changes_between_members_as_percent_of_their_mean_size": null}, "HSE06 against r²SCAN": {"on_each_member's_sign": {"agree": 1, "disagree": 0, "too_close_to_tell": 1}, "on_each_pair's_order": {"agree": 0, "disagree": 0, "too_close_to_tell": 1}, "mean_difference": 0.0, "mean_absolute_difference_as_percent_of_the_mean_size": 10.5, "mean_absolute_difference_in_changes_between_members_as_percent_of_their_mean_size": null}}}, {"quantity": "the mean over a film of the Ga 2p shift of the nearest metal to an H on metal at charge −1 (with two electrons trapped on metals), with the hole, in eV", "methods_and_checks": ["Plane-wave PAW DFT in VASP 6.6.1, with the potentials In_d, Ga_d_GW, Zn, O and H, at 450 eV, in a periodic amorphous cell of about 72 metal atoms, made self-consistent at the one k-point (¼, ¼, ¼). Each run begins with a rough one in PBEsol, which in a charged cell gives a BRMIX warning, as it starts from neutral atoms. Every run is a single point at a structure that r²SCAN relaxed in our DFT code, in a cell that a learned potential had quenched. A defect's structure is a minimum from a search about one site. It needn't be the lowest there, nor its charge the stable one. The cell has one defect for about 100 O, and a uniform background cancels any charge. Its O are matched to the perfect film's by the least movement, which also names any vacant site, and a distance from the defect is from the nearest of that site and its H. r²SCAN and LAK are meta-GGAs, and HSE06 is a screened hybrid. A shift is a core electron's binding energy, as XPS sees it, less its element's mean in the perfect cell. An initial-state shift has no hole, and is that of the depth of r²SCAN's 1s level, for the metals too. A shift with the hole comes from the cost in total energy of taking an electron from one atom's O 1s, In 3d, Ga 2p or Zn 2p shell and out of the cell, while the valence electrons relax, without spin, and the atoms and the other core electrons are held. That cost less the 1s level's depth is set against its mean over eight O, or two atoms of that metal, drawn at random from the perfect cell, and the difference is added to the initial-state shift. A defect's cell is aligned with the perfect one on the levels of the half of the atoms that lie furthest from the defect. The atoms described are any hydroxyl's O, the nearest metal to any H on metal and, where electrons are trapped, the nearby metal or pair of metals whose spheres gain most s electrons in r²SCAN. Beside an H, those must also match the metals that hold the electrons in our DFT code. If that leaves no O or no metal, the most changed one is added, which is that within 4 Å whose 1s level the defect moves most, up or down. In, Ga and Zn count as bonded to O within 2.65, 2.35 and 2.5 Å, and to H within 2.45, 2.2 and 2.25, and H to O within 1.3. An initial-state shift can have the wrong sign beside a defect: in our first 450 or so defects, r²SCAN's hole added 0.4 to 1.0 eV at a hydroxyl, and took 0.3 to 1.0 eV from a metal with trapped electrons, 0.2 ± 0.1 from a hydride's metal and 0.1 ± 0.2 from an O beside a vacancy. Beside a charged defect that was alone, with no free carriers, the shifts would be roughly 0.2 eV higher for each positive charge and lower for each negative one, which can be 100% of them, and that isn't added. The few drawn atoms leave the zero of the shifts with a hole unsure by about 0.04 eV, or 8% of a shift of 0.5 eV. In five defects' cells, a cutoff of 600 eV or four k-points moved r²SCAN's shifts by at most 0.01 eV, or 2% of their mean size. Between gases, such shifts were within about 5% of those of PySCF with all electrons, though each metal had only two or three gases. No larger cell was tried, and no second code has repeated a film. Against hydroxyls' measured O 1s shifts in eight crystalline hydroxides and oxyhydroxides, r²SCAN's were 14% (0.16 eV) off on average, mostly too small, which passes our bar of 25%. LAK's and HSE06's were 12% off. In amorphous InGaZnO₄, ZnGa₂O₄ and ZnAl₂O₄, seven separations of O 1s from a metal's line, less the same in that metal's own oxide, were 92% (0.23 eV) off in r²SCAN, which misses that bar, though the sources themselves scatter by 0.1 to 0.3 eV. The shifts of metal–metal bonds in GaSe and InSe had the right sign and were 33% too small, but are too few for a test. No shift at a vacancy or a hydride was checked. Sites with no such form, which can be most of them, give no value. Two sites that lead to one form count once, and a quantity is over those that have it in all its methods. The methods share their atoms, so they can agree on a difference that is only the sample's scatter."], "members": [{"member": "In:Ga:Zn = 1:2:0, cooled at 10 K/ps", "note": "Over 21 values, with a standard error of about 0.05. In 21, the form is of a sort that in HSE06 is almost never as stable as charge +1, except in Ga-rich films with no In. In 1, the form relaxes to another structure in HSE06. In 8, the form lies over another that a wider search found at its site. In 4, the form is shallow in r²SCAN, and may ionise in a larger cell. In 4, the form leaves a lasting rearrangement of the film.", "r²SCAN": -0.14, "LAK": -0.14, "HSE06": -0.16}, {"member": "In:Ga:Zn = 1:2:1, cooled at 10 K/ps", "note": "Over 15 values, with a standard error of about 0.07. In 15, the form is of a sort that in HSE06 is almost never as stable as charge +1, except in Ga-rich films with no In. In 6, the form leaves a lasting rearrangement of the film. In 7, the form lies over another that a wider search found at its site. In 5, the form is shallow in r²SCAN, and may ionise in a larger cell. In 1, the form relaxes to another structure in HSE06.", "r²SCAN": -0.24, "LAK": -0.24, "HSE06": -0.27}], "agreement": {"margin": 0.1, "all methods": {"on_each_member's_sign": {"agree": 2, "disagree": 0}, "on_each_pair's_order": {"agree": 0, "disagree": 0, "too_close_to_tell": 1}}, "LAK against r²SCAN": {"on_each_member's_sign": {"agree": 2, "disagree": 0}, "on_each_pair's_order": {"agree": 0, "disagree": 0, "too_close_to_tell": 1}, "mean_difference": 0.0, "mean_absolute_difference_as_percent_of_the_mean_size": 0.0, "mean_absolute_difference_in_changes_between_members_as_percent_of_their_mean_size": null}, "HSE06 against r²SCAN": {"on_each_member's_sign": {"agree": 2, "disagree": 0}, "on_each_pair's_order": {"agree": 0, "disagree": 0, "too_close_to_tell": 1}, "mean_difference": -0.025, "mean_absolute_difference_as_percent_of_the_mean_size": 13.2, "mean_absolute_difference_in_changes_between_members_as_percent_of_their_mean_size": null}}}, {"quantity": "the mean over a film of the In 3d shift of a metal with a share of the trapped electrons at charge −1 (with two electrons trapped on metals), with the hole, in eV", "methods_and_checks": ["Plane-wave PAW DFT in VASP 6.6.1, with the potentials In_d, Ga_d_GW, Zn, O and H, at 450 eV, in a periodic amorphous cell of about 72 metal atoms, made self-consistent at the one k-point (¼, ¼, ¼). Each run begins with a rough one in PBEsol, which in a charged cell gives a BRMIX warning, as it starts from neutral atoms. Every run is a single point at a structure that r²SCAN relaxed in our DFT code, in a cell that a learned potential had quenched. A defect's structure is a minimum from a search about one site. It needn't be the lowest there, nor its charge the stable one. The cell has one defect for about 100 O, and a uniform background cancels any charge. Its O are matched to the perfect film's by the least movement, which also names any vacant site, and a distance from the defect is from the nearest of that site and its H. r²SCAN and LAK are meta-GGAs, and HSE06 is a screened hybrid. A shift is a core electron's binding energy, as XPS sees it, less its element's mean in the perfect cell. An initial-state shift has no hole, and is that of the depth of r²SCAN's 1s level, for the metals too. A shift with the hole comes from the cost in total energy of taking an electron from one atom's O 1s, In 3d, Ga 2p or Zn 2p shell and out of the cell, while the valence electrons relax, without spin, and the atoms and the other core electrons are held. That cost less the 1s level's depth is set against its mean over eight O, or two atoms of that metal, drawn at random from the perfect cell, and the difference is added to the initial-state shift. A defect's cell is aligned with the perfect one on the levels of the half of the atoms that lie furthest from the defect. The atoms described are any hydroxyl's O, the nearest metal to any H on metal and, where electrons are trapped, the nearby metal or pair of metals whose spheres gain most s electrons in r²SCAN. Beside an H, those must also match the metals that hold the electrons in our DFT code. If that leaves no O or no metal, the most changed one is added, which is that within 4 Å whose 1s level the defect moves most, up or down. In, Ga and Zn count as bonded to O within 2.65, 2.35 and 2.5 Å, and to H within 2.45, 2.2 and 2.25, and H to O within 1.3. An initial-state shift can have the wrong sign beside a defect: in our first 450 or so defects, r²SCAN's hole added 0.4 to 1.0 eV at a hydroxyl, and took 0.3 to 1.0 eV from a metal with trapped electrons, 0.2 ± 0.1 from a hydride's metal and 0.1 ± 0.2 from an O beside a vacancy. Beside a charged defect that was alone, with no free carriers, the shifts would be roughly 0.2 eV higher for each positive charge and lower for each negative one, which can be 100% of them, and that isn't added. The few drawn atoms leave the zero of the shifts with a hole unsure by about 0.04 eV, or 8% of a shift of 0.5 eV. In five defects' cells, a cutoff of 600 eV or four k-points moved r²SCAN's shifts by at most 0.01 eV, or 2% of their mean size. Between gases, such shifts were within about 5% of those of PySCF with all electrons, though each metal had only two or three gases. No larger cell was tried, and no second code has repeated a film. Against hydroxyls' measured O 1s shifts in eight crystalline hydroxides and oxyhydroxides, r²SCAN's were 14% (0.16 eV) off on average, mostly too small, which passes our bar of 25%. LAK's and HSE06's were 12% off. In amorphous InGaZnO₄, ZnGa₂O₄ and ZnAl₂O₄, seven separations of O 1s from a metal's line, less the same in that metal's own oxide, were 92% (0.23 eV) off in r²SCAN, which misses that bar, though the sources themselves scatter by 0.1 to 0.3 eV. The shifts of metal–metal bonds in GaSe and InSe had the right sign and were 33% too small, but are too few for a test. No shift at a vacancy or a hydride was checked. Sites with no such form, which can be most of them, give no value. Two sites that lead to one form count once, and a quantity is over those that have it in all its methods. The methods share their atoms, so they can agree on a difference that is only the sample's scatter."], "members": [{"member": "In:Ga:Zn = 1:2:0, cooled at 10 K/ps", "note": "Over 28 values, with a standard error of about 0.05. In 28, the form is of a sort that in HSE06 is almost never as stable as charge +1, except in Ga-rich films with no In. In 1, the form relaxes to another structure in HSE06. In 11, the form lies over another that a wider search found at its site. In 7, the form is shallow in r²SCAN, and may ionise in a larger cell. In 3, the form leaves a lasting rearrangement of the film.", "r²SCAN": -0.49, "LAK": -0.51, "HSE06": -0.54}, {"member": "In:Ga:Zn = 1:2:1, cooled at 10 K/ps", "note": "Over 22 values, with a standard error of about 0.06. In 22, the form is of a sort that in HSE06 is almost never as stable as charge +1, except in Ga-rich films with no In. In 6, the form leaves a lasting rearrangement of the film. In 12, the form lies over another that a wider search found at its site. In 6, the form is shallow in r²SCAN, and may ionise in a larger cell. In 1, the form relaxes to another structure in HSE06.", "r²SCAN": -0.5, "LAK": -0.51, "HSE06": -0.56}], "agreement": {"margin": 0.08, "all methods": {"on_each_member's_sign": {"agree": 2, "disagree": 0}, "on_each_pair's_order": {"agree": 0, "disagree": 0, "too_close_to_tell": 1}}, "LAK against r²SCAN": {"on_each_member's_sign": {"agree": 2, "disagree": 0}, "on_each_pair's_order": {"agree": 0, "disagree": 0, "too_close_to_tell": 1}, "mean_difference": -0.015, "mean_absolute_difference_as_percent_of_the_mean_size": 3.0, "mean_absolute_difference_in_changes_between_members_as_percent_of_their_mean_size": null}, "HSE06 against r²SCAN": {"on_each_member's_sign": {"agree": 2, "disagree": 0}, "on_each_pair's_order": {"agree": 0, "disagree": 0, "too_close_to_tell": 1}, "mean_difference": -0.055, "mean_absolute_difference_as_percent_of_the_mean_size": 11.1, "mean_absolute_difference_in_changes_between_members_as_percent_of_their_mean_size": null}}}, {"quantity": "the mean over a film of the O 1s shift of the most changed O within 4 Å at charge +1, with the hole, in eV", "methods_and_checks": ["Plane-wave PAW DFT in VASP 6.6.1, with the potentials In_d, Ga_d_GW, Zn, O and H, at 450 eV, in a periodic amorphous cell of about 72 metal atoms, made self-consistent at the one k-point (¼, ¼, ¼). Each run begins with a rough one in PBEsol, which in a charged cell gives a BRMIX warning, as it starts from neutral atoms. Every run is a single point at a structure that r²SCAN relaxed in our DFT code, in a cell that a learned potential had quenched. A defect's structure is a minimum from a search about one site. It needn't be the lowest there, nor its charge the stable one. The cell has one defect for about 100 O, and a uniform background cancels any charge. Its O are matched to the perfect film's by the least movement, which also names any vacant site, and a distance from the defect is from the nearest of that site and its H. r²SCAN and LAK are meta-GGAs, and HSE06 is a screened hybrid. A shift is a core electron's binding energy, as XPS sees it, less its element's mean in the perfect cell. An initial-state shift has no hole, and is that of the depth of r²SCAN's 1s level, for the metals too. A shift with the hole comes from the cost in total energy of taking an electron from one atom's O 1s, In 3d, Ga 2p or Zn 2p shell and out of the cell, while the valence electrons relax, without spin, and the atoms and the other core electrons are held. That cost less the 1s level's depth is set against its mean over eight O, or two atoms of that metal, drawn at random from the perfect cell, and the difference is added to the initial-state shift. A defect's cell is aligned with the perfect one on the levels of the half of the atoms that lie furthest from the defect. The atoms described are any hydroxyl's O, the nearest metal to any H on metal and, where electrons are trapped, the nearby metal or pair of metals whose spheres gain most s electrons in r²SCAN. Beside an H, those must also match the metals that hold the electrons in our DFT code. If that leaves no O or no metal, the most changed one is added, which is that within 4 Å whose 1s level the defect moves most, up or down. In, Ga and Zn count as bonded to O within 2.65, 2.35 and 2.5 Å, and to H within 2.45, 2.2 and 2.25, and H to O within 1.3. An initial-state shift can have the wrong sign beside a defect: in our first 450 or so defects, r²SCAN's hole added 0.4 to 1.0 eV at a hydroxyl, and took 0.3 to 1.0 eV from a metal with trapped electrons, 0.2 ± 0.1 from a hydride's metal and 0.1 ± 0.2 from an O beside a vacancy. Beside a charged defect that was alone, with no free carriers, the shifts would be roughly 0.2 eV higher for each positive charge and lower for each negative one, which can be 100% of them, and that isn't added. The few drawn atoms leave the zero of the shifts with a hole unsure by about 0.04 eV, or 8% of a shift of 0.5 eV. In five defects' cells, a cutoff of 600 eV or four k-points moved r²SCAN's shifts by at most 0.01 eV, or 2% of their mean size. Between gases, such shifts were within about 5% of those of PySCF with all electrons, though each metal had only two or three gases. No larger cell was tried, and no second code has repeated a film. Against hydroxyls' measured O 1s shifts in eight crystalline hydroxides and oxyhydroxides, r²SCAN's were 14% (0.16 eV) off on average, mostly too small, which passes our bar of 25%. LAK's and HSE06's were 12% off. In amorphous InGaZnO₄, ZnGa₂O₄ and ZnAl₂O₄, seven separations of O 1s from a metal's line, less the same in that metal's own oxide, were 92% (0.23 eV) off in r²SCAN, which misses that bar, though the sources themselves scatter by 0.1 to 0.3 eV. The shifts of metal–metal bonds in GaSe and InSe had the right sign and were 33% too small, but are too few for a test. No shift at a vacancy or a hydride was checked. Sites with no such form, which can be most of them, give no value. Two sites that lead to one form count once, and a quantity is over those that have it in all its methods. The methods share their atoms, so they can agree on a difference that is only the sample's scatter."], "members": [{"member": "In:Ga:Zn = 1:2:0, cooled at 10 K/ps", "note": "Over 24 values, with a standard error of about 0.10. In 2, the form leaves a lasting rearrangement of the film. In 2, the form lies over another that a wider search found at its site. In 1, the form relaxes to another structure in HSE06.", "r²SCAN": 0.26, "LAK": 0.27, "HSE06": 0.27}, {"member": "In:Ga:Zn = 1:2:1, cooled at 10 K/ps", "note": "Over 24 values, with a standard error of about 0.10. In 7, the form leaves a lasting rearrangement of the film. In 2, the form lies over another that a wider search found at its site.", "r²SCAN": 0.24, "LAK": 0.25, "HSE06": 0.26}], "agreement": {"margin": 0.14, "all methods": {"on_each_member's_sign": {"agree": 2, "disagree": 0}, "on_each_pair's_order": {"agree": 0, "disagree": 0, "too_close_to_tell": 1}}, "LAK against r²SCAN": {"on_each_member's_sign": {"agree": 2, "disagree": 0}, "on_each_pair's_order": {"agree": 0, "disagree": 0, "too_close_to_tell": 1}, "mean_difference": 0.01, "mean_absolute_difference_as_percent_of_the_mean_size": 4.0, "mean_absolute_difference_in_changes_between_members_as_percent_of_their_mean_size": null}, "HSE06 against r²SCAN": {"on_each_member's_sign": {"agree": 2, "disagree": 0}, "on_each_pair's_order": {"agree": 0, "disagree": 0, "too_close_to_tell": 1}, "mean_difference": 0.015, "mean_absolute_difference_as_percent_of_the_mean_size": 6.0, "mean_absolute_difference_in_changes_between_members_as_percent_of_their_mean_size": null}}}, {"quantity": "the mean over a film of the O 1s shift of the most changed O within 4 Å at charge −1 (with two electrons trapped on metals), with the hole, in eV", "methods_and_checks": ["Plane-wave PAW DFT in VASP 6.6.1, with the potentials In_d, Ga_d_GW, Zn, O and H, at 450 eV, in a periodic amorphous cell of about 72 metal atoms, made self-consistent at the one k-point (¼, ¼, ¼). Each run begins with a rough one in PBEsol, which in a charged cell gives a BRMIX warning, as it starts from neutral atoms. Every run is a single point at a structure that r²SCAN relaxed in our DFT code, in a cell that a learned potential had quenched. A defect's structure is a minimum from a search about one site. It needn't be the lowest there, nor its charge the stable one. The cell has one defect for about 100 O, and a uniform background cancels any charge. Its O are matched to the perfect film's by the least movement, which also names any vacant site, and a distance from the defect is from the nearest of that site and its H. r²SCAN and LAK are meta-GGAs, and HSE06 is a screened hybrid. A shift is a core electron's binding energy, as XPS sees it, less its element's mean in the perfect cell. An initial-state shift has no hole, and is that of the depth of r²SCAN's 1s level, for the metals too. A shift with the hole comes from the cost in total energy of taking an electron from one atom's O 1s, In 3d, Ga 2p or Zn 2p shell and out of the cell, while the valence electrons relax, without spin, and the atoms and the other core electrons are held. That cost less the 1s level's depth is set against its mean over eight O, or two atoms of that metal, drawn at random from the perfect cell, and the difference is added to the initial-state shift. A defect's cell is aligned with the perfect one on the levels of the half of the atoms that lie furthest from the defect. The atoms described are any hydroxyl's O, the nearest metal to any H on metal and, where electrons are trapped, the nearby metal or pair of metals whose spheres gain most s electrons in r²SCAN. Beside an H, those must also match the metals that hold the electrons in our DFT code. If that leaves no O or no metal, the most changed one is added, which is that within 4 Å whose 1s level the defect moves most, up or down. In, Ga and Zn count as bonded to O within 2.65, 2.35 and 2.5 Å, and to H within 2.45, 2.2 and 2.25, and H to O within 1.3. An initial-state shift can have the wrong sign beside a defect: in our first 450 or so defects, r²SCAN's hole added 0.4 to 1.0 eV at a hydroxyl, and took 0.3 to 1.0 eV from a metal with trapped electrons, 0.2 ± 0.1 from a hydride's metal and 0.1 ± 0.2 from an O beside a vacancy. Beside a charged defect that was alone, with no free carriers, the shifts would be roughly 0.2 eV higher for each positive charge and lower for each negative one, which can be 100% of them, and that isn't added. The few drawn atoms leave the zero of the shifts with a hole unsure by about 0.04 eV, or 8% of a shift of 0.5 eV. In five defects' cells, a cutoff of 600 eV or four k-points moved r²SCAN's shifts by at most 0.01 eV, or 2% of their mean size. Between gases, such shifts were within about 5% of those of PySCF with all electrons, though each metal had only two or three gases. No larger cell was tried, and no second code has repeated a film. Against hydroxyls' measured O 1s shifts in eight crystalline hydroxides and oxyhydroxides, r²SCAN's were 14% (0.16 eV) off on average, mostly too small, which passes our bar of 25%. LAK's and HSE06's were 12% off. In amorphous InGaZnO₄, ZnGa₂O₄ and ZnAl₂O₄, seven separations of O 1s from a metal's line, less the same in that metal's own oxide, were 92% (0.23 eV) off in r²SCAN, which misses that bar, though the sources themselves scatter by 0.1 to 0.3 eV. The shifts of metal–metal bonds in GaSe and InSe had the right sign and were 33% too small, but are too few for a test. No shift at a vacancy or a hydride was checked. Sites with no such form, which can be most of them, give no value. Two sites that lead to one form count once, and a quantity is over those that have it in all its methods. The methods share their atoms, so they can agree on a difference that is only the sample's scatter."], "members": [{"member": "In:Ga:Zn = 1:2:0, cooled at 10 K/ps", "note": "Over 25 values, with a standard error of about 0.12. In 25, the form is of a sort that in HSE06 is almost never as stable as charge +1, except in Ga-rich films with no In. In 1, the form relaxes to another structure in HSE06. In 11, the form lies over another that a wider search found at its site. In 4, the form is shallow in r²SCAN, and may ionise in a larger cell. In 4, the form leaves a lasting rearrangement of the film.", "r²SCAN": -0.24, "LAK": -0.25, "HSE06": -0.26}, {"member": "In:Ga:Zn = 1:2:1, cooled at 10 K/ps", "note": "Over 28 values, with a standard error of about 0.08. In 28, the form is of a sort that in HSE06 is almost never as stable as charge +1, except in Ga-rich films with no In. In 7, the form leaves a lasting rearrangement of the film. In 13, the form lies over another that a wider search found at its site. In 9, the form is shallow in r²SCAN, and may ionise in a larger cell. In 1, the form relaxes to another structure in HSE06.", "r²SCAN": -0.37, "LAK": -0.39, "HSE06": -0.4}], "agreement": {"margin": 0.16, "all methods": {"on_each_member's_sign": {"agree": 2, "disagree": 0}, "on_each_pair's_order": {"agree": 0, "disagree": 0, "too_close_to_tell": 1}}, "LAK against r²SCAN": {"on_each_member's_sign": {"agree": 2, "disagree": 0}, "on_each_pair's_order": {"agree": 0, "disagree": 0, "too_close_to_tell": 1}, "mean_difference": -0.015, "mean_absolute_difference_as_percent_of_the_mean_size": 4.9, "mean_absolute_difference_in_changes_between_members_as_percent_of_their_mean_size": null}, "HSE06 against r²SCAN": {"on_each_member's_sign": {"agree": 2, "disagree": 0}, "on_each_pair's_order": {"agree": 0, "disagree": 0, "too_close_to_tell": 1}, "mean_difference": -0.025, "mean_absolute_difference_as_percent_of_the_mean_size": 8.2, "mean_absolute_difference_in_changes_between_members_as_percent_of_their_mean_size": null}}}, {"quantity": "the mean over a film of the change from the perfect film in the mean initial-state shift of the O within 4 Å of the defect at charge +1, in eV", "methods_and_checks": ["Plane-wave PAW DFT in VASP 6.6.1, with the potentials In_d, Ga_d_GW, Zn, O and H, at 450 eV, in a periodic amorphous cell of about 72 metal atoms, made self-consistent at the one k-point (¼, ¼, ¼). Each run begins with a rough one in PBEsol, which in a charged cell gives a BRMIX warning, as it starts from neutral atoms. Every run is a single point at a structure that r²SCAN relaxed in our DFT code, in a cell that a learned potential had quenched. A defect's structure is a minimum from a search about one site. It needn't be the lowest there, nor its charge the stable one. The cell has one defect for about 100 O, and a uniform background cancels any charge. Its O are matched to the perfect film's by the least movement, which also names any vacant site, and a distance from the defect is from the nearest of that site and its H. r²SCAN and LAK are meta-GGAs, and HSE06 is a screened hybrid. A shift is a core electron's binding energy, as XPS sees it, less its element's mean in the perfect cell. An initial-state shift has no hole, and is that of the depth of r²SCAN's 1s level, for the metals too. A shift with the hole comes from the cost in total energy of taking an electron from one atom's O 1s, In 3d, Ga 2p or Zn 2p shell and out of the cell, while the valence electrons relax, without spin, and the atoms and the other core electrons are held. That cost less the 1s level's depth is set against its mean over eight O, or two atoms of that metal, drawn at random from the perfect cell, and the difference is added to the initial-state shift. A defect's cell is aligned with the perfect one on the levels of the half of the atoms that lie furthest from the defect. The atoms described are any hydroxyl's O, the nearest metal to any H on metal and, where electrons are trapped, the nearby metal or pair of metals whose spheres gain most s electrons in r²SCAN. Beside an H, those must also match the metals that hold the electrons in our DFT code. If that leaves no O or no metal, the most changed one is added, which is that within 4 Å whose 1s level the defect moves most, up or down. In, Ga and Zn count as bonded to O within 2.65, 2.35 and 2.5 Å, and to H within 2.45, 2.2 and 2.25, and H to O within 1.3. An initial-state shift can have the wrong sign beside a defect: in our first 450 or so defects, r²SCAN's hole added 0.4 to 1.0 eV at a hydroxyl, and took 0.3 to 1.0 eV from a metal with trapped electrons, 0.2 ± 0.1 from a hydride's metal and 0.1 ± 0.2 from an O beside a vacancy. Beside a charged defect that was alone, with no free carriers, the shifts would be roughly 0.2 eV higher for each positive charge and lower for each negative one, which can be 100% of them, and that isn't added. The few drawn atoms leave the zero of the shifts with a hole unsure by about 0.04 eV, or 8% of a shift of 0.5 eV. In five defects' cells, a cutoff of 600 eV or four k-points moved r²SCAN's shifts by at most 0.01 eV, or 2% of their mean size. Between gases, such shifts were within about 5% of those of PySCF with all electrons, though each metal had only two or three gases. No larger cell was tried, and no second code has repeated a film. Against hydroxyls' measured O 1s shifts in eight crystalline hydroxides and oxyhydroxides, r²SCAN's were 14% (0.16 eV) off on average, mostly too small, which passes our bar of 25%. LAK's and HSE06's were 12% off. In amorphous InGaZnO₄, ZnGa₂O₄ and ZnAl₂O₄, seven separations of O 1s from a metal's line, less the same in that metal's own oxide, were 92% (0.23 eV) off in r²SCAN, which misses that bar, though the sources themselves scatter by 0.1 to 0.3 eV. The shifts of metal–metal bonds in GaSe and InSe had the right sign and were 33% too small, but are too few for a test. No shift at a vacancy or a hydride was checked. Sites with no such form, which can be most of them, give no value. Two sites that lead to one form count once, and a quantity is over those that have it in all its methods. The methods share their atoms, so they can agree on a difference that is only the sample's scatter."], "members": [{"member": "In:Ga:Zn = 1:2:0, cooled at 10 K/ps", "note": "Over 24 values, with a standard error of about 0.02. In 2, the form leaves a lasting rearrangement of the film. In 2, the form lies over another that a wider search found at its site. In 1, the form relaxes to another structure in HSE06.", "r²SCAN": 0.13}, {"member": "In:Ga:Zn = 1:2:1, cooled at 10 K/ps", "note": "Over 24 values, with a standard error of about 0.02. In 7, the form leaves a lasting rearrangement of the film. In 2, the form lies over another that a wider search found at its site.", "r²SCAN": 0.1}]}, {"quantity": "the mean over a film of the change from the perfect film in the mean initial-state shift of the O within 4 Å of the defect at charge −1 (with two electrons trapped on metals), in eV", "methods_and_checks": ["Plane-wave PAW DFT in VASP 6.6.1, with the potentials In_d, Ga_d_GW, Zn, O and H, at 450 eV, in a periodic amorphous cell of about 72 metal atoms, made self-consistent at the one k-point (¼, ¼, ¼). Each run begins with a rough one in PBEsol, which in a charged cell gives a BRMIX warning, as it starts from neutral atoms. Every run is a single point at a structure that r²SCAN relaxed in our DFT code, in a cell that a learned potential had quenched. A defect's structure is a minimum from a search about one site. It needn't be the lowest there, nor its charge the stable one. The cell has one defect for about 100 O, and a uniform background cancels any charge. Its O are matched to the perfect film's by the least movement, which also names any vacant site, and a distance from the defect is from the nearest of that site and its H. r²SCAN and LAK are meta-GGAs, and HSE06 is a screened hybrid. A shift is a core electron's binding energy, as XPS sees it, less its element's mean in the perfect cell. An initial-state shift has no hole, and is that of the depth of r²SCAN's 1s level, for the metals too. A shift with the hole comes from the cost in total energy of taking an electron from one atom's O 1s, In 3d, Ga 2p or Zn 2p shell and out of the cell, while the valence electrons relax, without spin, and the atoms and the other core electrons are held. That cost less the 1s level's depth is set against its mean over eight O, or two atoms of that metal, drawn at random from the perfect cell, and the difference is added to the initial-state shift. A defect's cell is aligned with the perfect one on the levels of the half of the atoms that lie furthest from the defect. The atoms described are any hydroxyl's O, the nearest metal to any H on metal and, where electrons are trapped, the nearby metal or pair of metals whose spheres gain most s electrons in r²SCAN. Beside an H, those must also match the metals that hold the electrons in our DFT code. If that leaves no O or no metal, the most changed one is added, which is that within 4 Å whose 1s level the defect moves most, up or down. In, Ga and Zn count as bonded to O within 2.65, 2.35 and 2.5 Å, and to H within 2.45, 2.2 and 2.25, and H to O within 1.3. An initial-state shift can have the wrong sign beside a defect: in our first 450 or so defects, r²SCAN's hole added 0.4 to 1.0 eV at a hydroxyl, and took 0.3 to 1.0 eV from a metal with trapped electrons, 0.2 ± 0.1 from a hydride's metal and 0.1 ± 0.2 from an O beside a vacancy. Beside a charged defect that was alone, with no free carriers, the shifts would be roughly 0.2 eV higher for each positive charge and lower for each negative one, which can be 100% of them, and that isn't added. The few drawn atoms leave the zero of the shifts with a hole unsure by about 0.04 eV, or 8% of a shift of 0.5 eV. In five defects' cells, a cutoff of 600 eV or four k-points moved r²SCAN's shifts by at most 0.01 eV, or 2% of their mean size. Between gases, such shifts were within about 5% of those of PySCF with all electrons, though each metal had only two or three gases. No larger cell was tried, and no second code has repeated a film. Against hydroxyls' measured O 1s shifts in eight crystalline hydroxides and oxyhydroxides, r²SCAN's were 14% (0.16 eV) off on average, mostly too small, which passes our bar of 25%. LAK's and HSE06's were 12% off. In amorphous InGaZnO₄, ZnGa₂O₄ and ZnAl₂O₄, seven separations of O 1s from a metal's line, less the same in that metal's own oxide, were 92% (0.23 eV) off in r²SCAN, which misses that bar, though the sources themselves scatter by 0.1 to 0.3 eV. The shifts of metal–metal bonds in GaSe and InSe had the right sign and were 33% too small, but are too few for a test. No shift at a vacancy or a hydride was checked. Sites with no such form, which can be most of them, give no value. Two sites that lead to one form count once, and a quantity is over those that have it in all its methods. The methods share their atoms, so they can agree on a difference that is only the sample's scatter."], "members": [{"member": "In:Ga:Zn = 1:2:0, cooled at 10 K/ps", "note": "Over 25 values, with a standard error of about 0.02. In 25, the form is of a sort that in HSE06 is almost never as stable as charge +1, except in Ga-rich films with no In. In 1, the form relaxes to another structure in HSE06. In 11, the form lies over another that a wider search found at its site. In 4, the form is shallow in r²SCAN, and may ionise in a larger cell. In 4, the form leaves a lasting rearrangement of the film.", "r²SCAN": -0.06}, {"member": "In:Ga:Zn = 1:2:1, cooled at 10 K/ps", "note": "Over 28 values, with a standard error of about 0.02. In 28, the form is of a sort that in HSE06 is almost never as stable as charge +1, except in Ga-rich films with no In. In 7, the form leaves a lasting rearrangement of the film. In 13, the form lies over another that a wider search found at its site. In 9, the form is shallow in r²SCAN, and may ionise in a larger cell. In 1, the form relaxes to another structure in HSE06.", "r²SCAN": -0.08}]}, {"quantity": "the mean over a film of the change from the perfect film in the number of the cell's O with an initial-state shift of over +0.8 eV at charge +1", "methods_and_checks": ["Plane-wave PAW DFT in VASP 6.6.1, with the potentials In_d, Ga_d_GW, Zn, O and H, at 450 eV, in a periodic amorphous cell of about 72 metal atoms, made self-consistent at the one k-point (¼, ¼, ¼). Each run begins with a rough one in PBEsol, which in a charged cell gives a BRMIX warning, as it starts from neutral atoms. Every run is a single point at a structure that r²SCAN relaxed in our DFT code, in a cell that a learned potential had quenched. A defect's structure is a minimum from a search about one site. It needn't be the lowest there, nor its charge the stable one. The cell has one defect for about 100 O, and a uniform background cancels any charge. Its O are matched to the perfect film's by the least movement, which also names any vacant site, and a distance from the defect is from the nearest of that site and its H. r²SCAN and LAK are meta-GGAs, and HSE06 is a screened hybrid. A shift is a core electron's binding energy, as XPS sees it, less its element's mean in the perfect cell. An initial-state shift has no hole, and is that of the depth of r²SCAN's 1s level, for the metals too. A shift with the hole comes from the cost in total energy of taking an electron from one atom's O 1s, In 3d, Ga 2p or Zn 2p shell and out of the cell, while the valence electrons relax, without spin, and the atoms and the other core electrons are held. That cost less the 1s level's depth is set against its mean over eight O, or two atoms of that metal, drawn at random from the perfect cell, and the difference is added to the initial-state shift. A defect's cell is aligned with the perfect one on the levels of the half of the atoms that lie furthest from the defect. The atoms described are any hydroxyl's O, the nearest metal to any H on metal and, where electrons are trapped, the nearby metal or pair of metals whose spheres gain most s electrons in r²SCAN. Beside an H, those must also match the metals that hold the electrons in our DFT code. If that leaves no O or no metal, the most changed one is added, which is that within 4 Å whose 1s level the defect moves most, up or down. In, Ga and Zn count as bonded to O within 2.65, 2.35 and 2.5 Å, and to H within 2.45, 2.2 and 2.25, and H to O within 1.3. An initial-state shift can have the wrong sign beside a defect: in our first 450 or so defects, r²SCAN's hole added 0.4 to 1.0 eV at a hydroxyl, and took 0.3 to 1.0 eV from a metal with trapped electrons, 0.2 ± 0.1 from a hydride's metal and 0.1 ± 0.2 from an O beside a vacancy. Beside a charged defect that was alone, with no free carriers, the shifts would be roughly 0.2 eV higher for each positive charge and lower for each negative one, which can be 100% of them, and that isn't added. The few drawn atoms leave the zero of the shifts with a hole unsure by about 0.04 eV, or 8% of a shift of 0.5 eV. In five defects' cells, a cutoff of 600 eV or four k-points moved r²SCAN's shifts by at most 0.01 eV, or 2% of their mean size. Between gases, such shifts were within about 5% of those of PySCF with all electrons, though each metal had only two or three gases. No larger cell was tried, and no second code has repeated a film. Against hydroxyls' measured O 1s shifts in eight crystalline hydroxides and oxyhydroxides, r²SCAN's were 14% (0.16 eV) off on average, mostly too small, which passes our bar of 25%. LAK's and HSE06's were 12% off. In amorphous InGaZnO₄, ZnGa₂O₄ and ZnAl₂O₄, seven separations of O 1s from a metal's line, less the same in that metal's own oxide, were 92% (0.23 eV) off in r²SCAN, which misses that bar, though the sources themselves scatter by 0.1 to 0.3 eV. The shifts of metal–metal bonds in GaSe and InSe had the right sign and were 33% too small, but are too few for a test. No shift at a vacancy or a hydride was checked. Sites with no such form, which can be most of them, give no value. Two sites that lead to one form count once, and a quantity is over those that have it in all its methods. The methods share their atoms, so they can agree on a difference that is only the sample's scatter."], "members": [{"member": "In:Ga:Zn = 1:2:0, cooled at 10 K/ps", "note": "Over 24 values, with a standard error of about 0.23. In 2, the form leaves a lasting rearrangement of the film. In 2, the form lies over another that a wider search found at its site. In 1, the form relaxes to another structure in HSE06.", "r²SCAN": 0.96}, {"member": "In:Ga:Zn = 1:2:1, cooled at 10 K/ps", "note": "Over 24 values, with a standard error of about 0.34. In 7, the form leaves a lasting rearrangement of the film. In 2, the form lies over another that a wider search found at its site.", "r²SCAN": 0.54}]}, {"quantity": "the mean over a film of the change from the perfect film in the number of the cell's O with an initial-state shift of over +0.8 eV at charge −1 (with two electrons trapped on metals)", "methods_and_checks": ["Plane-wave PAW DFT in VASP 6.6.1, with the potentials In_d, Ga_d_GW, Zn, O and H, at 450 eV, in a periodic amorphous cell of about 72 metal atoms, made self-consistent at the one k-point (¼, ¼, ¼). Each run begins with a rough one in PBEsol, which in a charged cell gives a BRMIX warning, as it starts from neutral atoms. Every run is a single point at a structure that r²SCAN relaxed in our DFT code, in a cell that a learned potential had quenched. A defect's structure is a minimum from a search about one site. It needn't be the lowest there, nor its charge the stable one. The cell has one defect for about 100 O, and a uniform background cancels any charge. Its O are matched to the perfect film's by the least movement, which also names any vacant site, and a distance from the defect is from the nearest of that site and its H. r²SCAN and LAK are meta-GGAs, and HSE06 is a screened hybrid. A shift is a core electron's binding energy, as XPS sees it, less its element's mean in the perfect cell. An initial-state shift has no hole, and is that of the depth of r²SCAN's 1s level, for the metals too. A shift with the hole comes from the cost in total energy of taking an electron from one atom's O 1s, In 3d, Ga 2p or Zn 2p shell and out of the cell, while the valence electrons relax, without spin, and the atoms and the other core electrons are held. That cost less the 1s level's depth is set against its mean over eight O, or two atoms of that metal, drawn at random from the perfect cell, and the difference is added to the initial-state shift. A defect's cell is aligned with the perfect one on the levels of the half of the atoms that lie furthest from the defect. The atoms described are any hydroxyl's O, the nearest metal to any H on metal and, where electrons are trapped, the nearby metal or pair of metals whose spheres gain most s electrons in r²SCAN. Beside an H, those must also match the metals that hold the electrons in our DFT code. If that leaves no O or no metal, the most changed one is added, which is that within 4 Å whose 1s level the defect moves most, up or down. In, Ga and Zn count as bonded to O within 2.65, 2.35 and 2.5 Å, and to H within 2.45, 2.2 and 2.25, and H to O within 1.3. An initial-state shift can have the wrong sign beside a defect: in our first 450 or so defects, r²SCAN's hole added 0.4 to 1.0 eV at a hydroxyl, and took 0.3 to 1.0 eV from a metal with trapped electrons, 0.2 ± 0.1 from a hydride's metal and 0.1 ± 0.2 from an O beside a vacancy. Beside a charged defect that was alone, with no free carriers, the shifts would be roughly 0.2 eV higher for each positive charge and lower for each negative one, which can be 100% of them, and that isn't added. The few drawn atoms leave the zero of the shifts with a hole unsure by about 0.04 eV, or 8% of a shift of 0.5 eV. In five defects' cells, a cutoff of 600 eV or four k-points moved r²SCAN's shifts by at most 0.01 eV, or 2% of their mean size. Between gases, such shifts were within about 5% of those of PySCF with all electrons, though each metal had only two or three gases. No larger cell was tried, and no second code has repeated a film. Against hydroxyls' measured O 1s shifts in eight crystalline hydroxides and oxyhydroxides, r²SCAN's were 14% (0.16 eV) off on average, mostly too small, which passes our bar of 25%. LAK's and HSE06's were 12% off. In amorphous InGaZnO₄, ZnGa₂O₄ and ZnAl₂O₄, seven separations of O 1s from a metal's line, less the same in that metal's own oxide, were 92% (0.23 eV) off in r²SCAN, which misses that bar, though the sources themselves scatter by 0.1 to 0.3 eV. The shifts of metal–metal bonds in GaSe and InSe had the right sign and were 33% too small, but are too few for a test. No shift at a vacancy or a hydride was checked. Sites with no such form, which can be most of them, give no value. Two sites that lead to one form count once, and a quantity is over those that have it in all its methods. The methods share their atoms, so they can agree on a difference that is only the sample's scatter."], "members": [{"member": "In:Ga:Zn = 1:2:0, cooled at 10 K/ps", "note": "Over 25 values, with a standard error of about 0.19. In 25, the form is of a sort that in HSE06 is almost never as stable as charge +1, except in Ga-rich films with no In. In 1, the form relaxes to another structure in HSE06. In 11, the form lies over another that a wider search found at its site. In 4, the form is shallow in r²SCAN, and may ionise in a larger cell. In 4, the form leaves a lasting rearrangement of the film.", "r²SCAN": -0.12}, {"member": "In:Ga:Zn = 1:2:1, cooled at 10 K/ps", "note": "Over 28 values, with a standard error of about 0.22. In 28, the form is of a sort that in HSE06 is almost never as stable as charge +1, except in Ga-rich films with no In. In 7, the form leaves a lasting rearrangement of the film. In 13, the form lies over another that a wider search found at its site. In 9, the form is shallow in r²SCAN, and may ionise in a larger cell. In 1, the form relaxes to another structure in HSE06.", "r²SCAN": -0.14}]}]}